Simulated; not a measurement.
{"formula": "CuMgO2", "space_group": "Cmme", "property": "lattice thermal conductivity", "of": {"temperature_K": 600}, "method": {"name": "the phonons' Boltzmann equation with three-phonon, four-phonon and isotope scattering but none by spins, and wave-like tunnelling between branches, on forces from r²SCAN", "program": "The DFT code, phono3py 4.13 and FourPhonon 1.3, with our own scripts for the force constants", "known_error": "In our test of r²SCAN near 300 K on 44 crystals that are bonded in three dimensions, it lay typically 13% above single crystals' measured values and 50% above polycrystals', and one in ten was off by a factor of 2. None of those was a metal or a magnet, or held hydrogen."}, "notes": ["The crystal is taken as perfectly ordered, and any mixing of its elements on one kind of site, as in a solid solution, would usually lower the conductivity, and greatly if their masses differ widely.", "The conductivity is a mean over directions, for the perfect lattice as it is at 0 K, whether or not that survives to this temperature.", "The force constants were fitted to the forces in 68 randomly displaced supercells, with Born charges found by perturbation theory with PBEsol+U, on the crystal as relaxed in that, with a U of 7 eV on Cu.", "The forces are those of the antiferromagnetic state that was calculated, at 0 K. Heat that the spins carry is left out, and so is their scattering of phonons. That scattering would lower the lattice's part, above all where the spins are disordered. In our test at 300 K, MnF₂, MnO and MnTe, and NiO and Fe₂O₃ with a U, came out at 0.7 to 1.4 times their measured conductivities, but Cr₂O₃ at 3.4 times.", "The strongest bonds set the cubic forces' share, which says little of a loosely held atom.", "The carriers' medians are weighted by the heat that each mode carries, and that of the free path needn't be the product of the other two. These medians follow whichever modes still carry the heat, so more scattering can raise them.", "Branches are counted from the lowest at each wavevector.", "The phonons' mesh has 1,050 wavevectors, and a listed mode's share of the heat is that of all its equivalent wavevectors together. The modes nearest Γ also stand for the longer waves that the mesh misses, so their shares, and those of the lowest frequencies, depend on the mesh. The four-phonon rates are sampled at random, so the lifetime and share of a mode that is scattered mostly that way can be far off.", "Tunnelling between branches is in the conductivity, and is left out of the shares of the heat and of the medians.", "The grains' walls are taken to scatter every phonon. The values by axis within one grain have the bulk crystal's tunnelling.", "An element's sites are numbered in the order in which the structure lists them.", "The heat capacity and the diffusivity too are the vibrations' alone.", "Wavevectors q are in the reciprocal axes of the conventional cell.", "The remaining notes are on the crystal's structure and ground state.", "r²SCAN can choose the wrong magnetic order, or give one to a crystal that really has none."], "caution": "The crystal's structure or ground state is in some doubt; see the notes after the results.", "values": {"conductivity_W_per_m_K": 8.5, "conductivity_by_axis_W_per_m_K": {"a": 8.8, "b": 8.9, "c": 7.9}, "isotopically_pure_conductivity_W_per_m_K": 8.6, "conductivity_in_100_nm_grains_W_per_m_K": 6.1, "conductivity_by_axis_within_one_100_nm_grain_W_per_m_K": {"a": 6.6, "b": 6.3, "c": 5.5}, "frequency_below_which_heat_is_carried_in_100_nm_grains_cm-1": {"50%": 136, "90%": 351}, "percent_of_heat_by_the_lowest_three_branches_in_100_nm_grains": 56, "lattice_thermal_diffusivity_mm2_per_s": 2.1, "isochoric_heat_capacity_MJ_per_m3_K": 4.13, "heat_carriers": {"median_free_path_nm": 17, "median_speed_km_per_s": 3.9, "median_lifetime_ps": 4.0, "percent_of_heat_capacity_that_carries_half_the_heat": 0.91}, "frequency_below_which_heat_is_carried_cm-1": {"50%": 101, "90%": 313}, "percent_of_heat_by_frequency_cm-1": {"0 to 50": 25, "50 to 100": 25, "100 to 150": 18, "150 to 200": 7, "200 to 250": 5, "250 to 300": 8, "300 to 350": 5, "350 to 400": 3, "over 400": 4}, "percent_of_heat_by_branch": {"1": 18, "2": 36, "3": 15, "4": 4, "5": 3, "6": 1, "7 to 24": 24}, "modes_that_carry_the_most_heat": [{"branch": 2, "at": "q = (0, 0, 1/15)", "equivalent_wavevectors": 2, "frequency_cm-1": 31, "speed_km_per_s": 4.2, "lifetime_ps": 130, "percent_of_heat": 5.2}, {"branch": 1, "at": "q = (0, 1/5, 0)", "equivalent_wavevectors": 2, "frequency_cm-1": 35, "speed_km_per_s": 4.2, "lifetime_ps": 89, "percent_of_heat": 4.2}, {"branch": 2, "at": "q = (1/7, 1/5, 1/15)", "equivalent_wavevectors": 8, "frequency_cm-1": 57, "speed_km_per_s": 4.1, "lifetime_ps": 27, "percent_of_heat": 3.5}, {"branch": 2, "at": "q = (0, 1/5, 0)", "equivalent_wavevectors": 2, "frequency_cm-1": 37, "speed_km_per_s": 4.4, "lifetime_ps": 66, "percent_of_heat": 3.4}, {"branch": 2, "at": "q = (1/7, 0, 0)", "equivalent_wavevectors": 2, "frequency_cm-1": 35, "speed_km_per_s": 4.5, "lifetime_ps": 65, "percent_of_heat": 3.2}, {"branch": 2, "at": "q = (1/7, 0, 1/15)", "equivalent_wavevectors": 4, "frequency_cm-1": 47, "speed_km_per_s": 4.2, "lifetime_ps": 39, "percent_of_heat": 2.9}, {"branch": 1, "at": "q = (1/7, 0, 1/15)", "equivalent_wavevectors": 4, "frequency_cm-1": 45, "speed_km_per_s": 3.9, "lifetime_ps": 33, "percent_of_heat": 2.1}, {"branch": 3, "at": "q = (1/7, 0, 0)", "equivalent_wavevectors": 2, "frequency_cm-1": 55, "speed_km_per_s": 6.8, "lifetime_ps": 17, "percent_of_heat": 1.9}], "heat_capacity_weighted_anharmonic_linewidth_percent_of_frequency": 3.5, "cubic_forces_at_classical_thermal_displacements_percent_of_harmonic": 24, "four_phonon_percent_of_heat_carrying_phonons_scattering": 16, "tunnelling_percent_of_conductivity": 7}, "structure": {"cell": {"a": 6.068, "b": 8.148, "c": 3.05}, "sites": [["Cu", "4e", 0.25, 0.25, 0], ["Mg", "4d", 0, 0, 0.5], ["O", "4a", 0.25, 0, 0], ["O", "4g", 0, 0.25, 0.4017]], "relaxed_in": "r²SCAN", "starting_structure": "a calculated one from the Materials Project"}, "ground_state": {"method": "r²SCAN", "program": "dft", "energy_above_hull_meV_per_atom": 38, "magnetic_order": "antiferromagnetic"}, "notes_on_the_results": {"notes": ["The conductivity would be 21% higher without four-phonon scattering, and unchanged in the relaxation-time approximation.", "Our own correction for the longest sound waves, which phono3py's mesh samples poorly, gives 13% of the conductivity.", "Tunnelling isn't calculated again for the mean values without four-phonon scattering, with one isotope of each element and in grains, but is held at 0.63 W/(m K).", "By the fitted force constants, the lowest optical mode at Γ is 141 cm⁻¹, moving the atoms mostly along c, with 93% of its kinetic energy on Cu; and the lowest mode of the waves that double the cell, at q = (1/2, 1/2, 0), is 115 cm⁻¹, moving the atoms mostly along c, with 68% of its kinetic energy on Cu, 20% on O (12% on O2) and 12% on Mg.", "A separate calculation of its harmonic spectrum, by frozen waves, found no imaginary mode at its own wavevectors.", "The remaining notes are on the crystal's structure and ground state.", "Learned potentials relaxed some other structures of this formula and put them higher, and DFT didn't calculate them, so one may still be lower.", "Without a U, the gap in r²SCAN of a compound with moments on an open d shell can be several times too narrow."]}, "run_times": {"this_property": ["Drawing of randomly displaced supercells: 1 s on 4 vCPUs (AMD EPYC).", "r²SCAN single point, 72 runs (spin-polarised): from 16 s (48 atoms, 12 k-points) to 89 s (80 atoms, 3×3×3 k-mesh) on 16 vCPUs (AMD EPYC), summing to 41 min.", "PBEsol+U single point, 5 runs (16 atoms, spin-polarised): from 7 s (36 k-points, light settings) to 16 s (270 k-points) on 4 vCPUs (AMD EPYC), summing to 47 s.", "PBEsol+U search for the lowest filling of the orbitals, 2 runs (16 atoms, 20 k-points, spin-polarised, light settings): 9 to 14 s each on 4 vCPUs (AMD EPYC).", "PBEsol+U relaxation (16 atoms, 60 k-points, spin-polarised, 6 steps): 15 s on 4 vCPUs (AMD EPYC).", "PBEsol+U single point with band energies (16 atoms, 270 k-points, bands at 103 k-points, spin-polarised): 14 s on 16 vCPUs (AMD EPYC).", "PBEsol+U single point with band energies, 2 runs (16 atoms, 270 k-points, spin-polarised): 27 s (bands at 22 k-points) and 29 s (bands at 17 k-points) on 4 vCPUs (AMD EPYC).", "PBEsol+U DFPT permittivity and Born charges with their ground state (16 atoms, 144 k-points, 768-point k-mesh for the field's response in a reduced basis, spin-polarised): 3.6 min on 16 vCPUs (AMD EPYC).", "phono3py and FourPhonon, phonon Boltzmann transport with three-phonon scattering and randomly sampled four-phonon processes, after a fit of force constants to given forces (8 atoms, 1,050 three-phonon q-points): 2.5 min on 16 vCPUs (AMD EPYC).", "Together these used 13 vCPU-hours."]}}